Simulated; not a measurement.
{"formula": "SrB4O6F2", "space_group": "P-1", "property": "band gap", "method": {"name": "HSE06, without phonons or spin–orbit coupling, but for the values that name the coupling", "program": "dft"}, "notes": ["HSE06's band edges were sought on its k-mesh, at points where the ground state's bands lie at or near their edges, and where its own levels pointed to a narrower gap. So a place that symmetry doesn't fix is usually taken from those bands, and is only rough.", "Coordinates of k are in the reciprocal axes of the conventional cell."], "structure": {"cell": {"a": 6.485, "b": 6.56, "c": 9.236, "alpha": 68.4, "beta": 77.26, "gamma": 60.6}, "sites": [["Sr", "2i", 0.2064, 0.1218, 0.2667], ["B", "2i", 0.1245, 0.2281, 0.7298], ["B", "2i", 0.3178, 0.5959, 0.2801], ["B", "2i", 0.2897, 0.4318, 0.8282], ["B", "2i", 0.3492, 0.8073, 0.6997], ["O", "2i", 0.0837, 0.762, 0.2966], ["O", "2i", 0.1142, 0.4238, 0.7556], ["O", "2i", 0.2243, 0.6831, 0.8093], ["O", "2i", 0.3286, 0.0196, 0.7294], ["O", "2i", 0.3937, 0.3515, 0.3146], ["O", "2i", 0.4688, 0.6987, 0.2307], ["F", "2i", 0.2545, 0.892, 0.5452], ["F", "2i", 0.279, 0.3021, -0.008]], "relaxed_in": "r²SCAN", "starting_structure": "a calculated one from the Open Quantum Materials Database"}, "values": {"band_gap_eV": 7.77, "gap_type": "indirect", "valence_top_at": "near k = (0.28, 0.42, 0.18)", "conduction_bottom_at": "Γ", "least_direct_gap_eV": 7.82, "least_direct_gap_at": "Γ", "band_gap_with_spin_orbit_eV": 7.77}, "ground_state": {"method": "r²SCAN", "program": "dft", "energy_above_hull_meV_per_atom": 4, "band_gap_eV": 6.56, "magnetic_order": "none"}, "notes_on_the_results": {"notes": ["Spin–orbit coupling doesn't change the gap in r²SCAN on this structure, and so is taken not to change HSE06's."], "on_the_method": {"known_error": "In our tests on 19 crystals other than halides to which it gave over 6 eV, HSE06 missed the measured gap, mostly an edge of absorption, by 0.65 eV on average, and was usually too narrow."}}, "run_times": {"this_property": ["HSE06 single point with band energies (26 atoms, 18 k-points, bands at 7 k-points): 24 s on 16 vCPUs (AMD EPYC).", "r²SCAN+SOC single point with band energies (26 atoms, 32 k-points, with a search for the band edges over many further k-points): 25 s on 16 vCPUs (AMD EPYC).", "Together these used 13 vCPU-minutes.", "Of these, the runs added for a study of the band edges with spin–orbit coupling (methods run: r²SCAN+SOC) used 6.7 vCPU-minutes.", "A calculation may also rest on runs that weren't added for it."]}}